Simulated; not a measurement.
{"formula": "Rb2K5O2I3", "space_group": "I4/mmm", "property": "electric field gradients and quadrupole couplings", "method": {"name": "r²SCAN+rVV10", "program": "dft", "known_error": "In our tests on 74 crystals, 83 quadrupole couplings of various elements lay typically 10% from the measured ones, and within 25% four times in five, though small ones can be far off."}, "notes": ["The gradients are for atoms at rest. Vzz is the tensor's principal value of largest size. A coupling is the size of eQVzz/h, for the isotope's tabulated quadrupole moment Q (Stone, IAEA, INDC(NDS)-0833, 2021). A site's number counts its element's sites in the structure's order.", "Spin–orbit coupling is left out, which can move the gradients at and beside I. In our tests it moved some heavy elements' by next to nothing, and Bi's in Bi₂Se₃ by over half.", "The remaining notes are on the crystal's structure and ground state.", "The gap in r²SCAN+rVV10 is typically 20 to 30% too narrow, by our tests."], "structure": {"cell": {"a": 5.274, "c": 28.43}, "sites": [["Rb", "4e", 0, 0, 0.1868], ["K", "2a", 0, 0, 0], ["K", "8g", 0, 0.5, 0.0919], ["O", "4e", 0, 0, 0.0926], ["I", "2b", 0, 0, 0.5], ["I", "4e", 0, 0, 0.3187]], "relaxed_in": "r²SCAN+rVV10", "starting_structure": "a guess, made by putting other elements into another crystal's structure, and relaxing or resizing it with learned potentials"}, "values": {"sites": {"Rb": {"Vzz_1e21_V_per_m2": -8.01, "asymmetry": 0.0, "isotope": "87Rb", "quadrupole_coupling_size_MHz": 25.9, "highest_NQR_line_MHz": 12.9}, "K1": {"Vzz_1e21_V_per_m2": -8.72, "asymmetry": 0.0, "isotope": "39K", "quadrupole_coupling_size_MHz": 12.7, "highest_NQR_line_MHz": 6.36}, "K2": {"Vzz_1e21_V_per_m2": -8.4, "asymmetry": 0.04, "isotope": "39K", "quadrupole_coupling_size_MHz": 12.3, "highest_NQR_line_MHz": 6.13}, "O": {"Vzz_1e21_V_per_m2": -0.23, "asymmetry": 0.0, "isotope": "17O", "quadrupole_coupling_size_MHz": 0.14, "highest_NQR_line_MHz": 0.042}, "I1": {"Vzz_1e21_V_per_m2": -1.1, "asymmetry": 0.0, "Vzz_axis": "along c", "isotope": "127I", "quadrupole_coupling_size_MHz": 18.3, "highest_NQR_line_MHz": 5.48}, "I2": {"Vzz_1e21_V_per_m2": -0.45, "asymmetry": 0.0, "Vzz_axis": "along c (towards a neighbouring Rb)", "isotope": "127I", "quadrupole_coupling_size_MHz": 7.47, "highest_NQR_line_MHz": 2.24}}}, "ground_state": {"method": "r²SCAN+rVV10", "program": "dft", "energy_above_hull_meV_per_atom": 0, "magnetic_order": "none"}, "notes_on_the_results": {"notes": ["By Löwdin's projections, I1's p orbital along the axis of Vzz holds 1.90 electrons, and the two across it 1.89 each on average; I2's p orbital along the axis of Vzz holds 1.90 electrons, and the two across it 1.90 each on average. These counts move charge from anions to cations, so they compare only between sites with like neighbours, and to about 0.03 electron. In our tests an imbalance of under 0.2 electron followed the gradient poorly."]}, "run_times": {"this_property": ["r²SCAN+rVV10 single point with electric field gradients (12 atoms, 100 k-points): 32 s on 4 vCPUs (Intel Xeon).", "r²SCAN+rVV10 single point (12 atoms, 100 k-points): 39 s on 4 vCPUs (Intel Xeon).", "Together these used 4.7 vCPU-minutes."]}}